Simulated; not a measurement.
{"formula": "CsPbAsO4", "space_group": "P2_1/m", "property": "point defect", "of": {"defect": "Mo on As's site"}, "method": {"name": "r²SCAN supercell at one k-point, searched from several starting structures in PBEsol, corrected for its size, and set against HSE06's band edges", "program": "VASP 6.6.1, with our DFT code for the band edges and the permittivity, and pydefect 0.10.1 for the correction"}, "notes": ["Charges from +1 to −3 were calculated, in a supercell of 56 atoms whose images lie 10.3 Å apart. There, at one mean-value k-point, away from Γ, VASP relaxed 21 defect structures with PBEsol, and then, with r²SCAN, the best at each charge that the defect held. A relaxation stops, often at its first step in the second functional, once it is predicted to gain under 4 meV more in the first or 8 meV in the second, and that gain is counted. One that runs out of steps may have up to 50 meV left. The size correction (after Kumagai and Oba) uses a static permittivity of 6.4 to 10.9 by axis.", "The remaining notes are on the crystal's structure and ground state.", "The gap in r²SCAN is typically 20 to 30% too narrow, by our tests.", "With spin–orbit coupling a gap in r²SCAN is usually too narrow, so it needn't be nearer the real one than the gap without."], "caution": "Some of these results are doubtful; see the notes after them.", "values": {"host_band_gap_eV": 4.73, "stable_charges": [1, 0, -1, -2], "further_charges_may_be_stable": true, "transition_levels": [{"charges": "+1/0", "above_valence_band_eV": 3.72, "below_conduction_band_eV": 1.01}, {"charges": "0/-1", "above_valence_band_eV": 3.77, "below_conduction_band_eV": 0.96}, {"charges": "-1/-2", "above_valence_band_eV": 4.4, "below_conduction_band_eV": 0.33}], "formation_energy_with_fermi_level_at_valence_band_top_eV": {"+1": -1.85, "0": 1.87, "-1": 5.64, "-2": 10.04}, "formation_energy_with_fermi_level_in_mid_gap_eV": 0.51, "growth_for_these_energies": {"favours_the_defect": "most", "chemical_potentials_from_elements_at_0_K_eV": {"Mo": -3.39, "As": -0.42}, "in_equilibrium_with": ["solid Pb₃(AsO₄)₂ from the Materials Project", "solid Pb₈O₅(AsO₄)₂ from the Materials Project", "solid Pb₂As₂O₅ from the Materials Project", "solid Cs₂MoO₄ from the Materials Project"]}, "unpaired_electrons": {"+1": 0, "0": 1, "-1": 0, "-2": 1}, "capture_of_a_carrier": {"charge_before": 0, "captures": "hole", "zero_phonon_line_eV": 3.72, "relaxation_energy_eV": 1.64, "mean_phonon_energy_meV": 55, "huang_rhys_factor": null, "classical_barrier_to_nonradiative_capture_eV": 0.66, "emission_peak_if_radiative_eV": 2.08, "emission_width_at_300_K_eV": 0.8}}, "structure": {"cell": {"a": 6.554, "b": 6.004, "c": 8.106, "beta": 111.72}, "sites": [["Cs", "2e", 0.1963, 0.25, 0.4604], ["Pb", "2e", 0.2837, 0.25, 0.9967], ["As", "2e", 0.7668, 0.25, 0.8188], ["O", "2e", 0.9143, 0.25, 0.6882], ["O", "2e", 0.9483, 0.25, 0.0346], ["O", "4f", 0.3977, 0.5214, 0.2165]], "relaxed_in": "r²SCAN", "starting_structure": "a calculated one from the Alexandria database"}, "ground_state": {"method": "r²SCAN", "program": "our DFT code", "energy_above_hull_meV_per_atom": 18, "magnetic_order": "none"}, "notes_on_the_results": {"notes": ["Aligned by the mean electrostatic potential, HSE06's valence-band top lies 0.54 eV below r²SCAN's, and its conduction-band bottom 0.23 eV above r²SCAN's, whose gap is 3.97 eV with the supercell's settings. These values leave out spin–orbit coupling, which narrows the ground state's gap by 0.23 eV. Unless it is said below, a deep level stays put while those edges move, so its depth changes by that edge's shift.", "At a charge of +1, it has 4 O at 1.78 Å, where As had 4 O at 1.68 to 1.71 Å. At a charge of 0, with one unpaired electron and 83% of the atoms' spin on one Mo, it has 4 O at 1.77 to 1.91 Å, where As had 4 O at 1.68 to 1.71 Å, and lies 0.3 Å off the site, and 4 O atoms have moved 0.5 to 0.7 Å off their sites. At a charge of −1, it has 4 O at 1.83 to 1.89 Å, where As had 4 O at 1.68 to 1.71 Å, and one O atom has moved 1.4 Å off its site. At a charge of −2, with one unpaired electron and 80% of the atoms' spin on one Mo, it has 4 O at 1.82 to 2.06 Å, where As had 4 O at 1.68 to 1.71 Å, and one O atom has moved 1.5 Å off its site. At a charge of −3, it has 4 O at 1.81 to 2.06 Å, where As had 4 O at 1.68 to 1.71 Å, and one O atom has moved 1.6 Å off its site.", "At a charge of 0 the defect can capture a hole from the valence-band top, which frees 3.72 eV. The atoms then move, by 14.7 amu^½ Å in mass-weighted distance, and give 1.64 eV to phonons, so the emission peaks at 2.08 eV. Of that relaxation, 0.46 eV is the correction for the cell's size, mostly for the ions' polarisation beyond it. The motion and its forces are only those within the cell. By the forces that set off that motion, the phonons' mean energy is 55 meV, and so the Huang–Rhys factor is 30. That makes the band 0.71 eV wide at half its height in the cold, and 0.80 eV at 300 K. The two states' parabolas cross 0.66 eV up, which is the classical barrier to capture without light. Any error in HSE06's gap passes into these energies. Stiff modes rule the phonons' mean energy, and far softer ones the atoms' motion, so that Huang–Rhys factor can't be trusted. The hole is taken from its band's edge, though by this method it first traps itself in this crystal, by 0.84 eV, which would lower the zero-phonon line by as much. In our tests in GaN, this method's emission peaks were 0.15 to 0.9 eV too low.", "At a charge of +1 and −3 at least one starting structure didn't settle, or rearranged the whole cell, and is left out. Where Mo has a partly filled d or f shell, its levels are less sure, since r²SCAN misplaces such a shell.", "At a charge of −3, but for the move of the conduction-band bottom to HSE06's, electrons are bound hardly more deeply than in the perfect crystal, if at all, and may lie on the host. So that charge isn't counted. Whether a charge more negative than −2 is stable isn't known, since that turns on an energy that this method can't give.", "These numbers aren't settled, and are only for information. With the Fermi level at the valence-band top, the formation energy came out at 14.66 eV at a charge of −3. Counted from the valence-band top, the runs put the level (−2/−3) at 4.62 eV.", "O₂ is taken as no richer than at 1000 K and 1 bar, and all else is at 0 K. With the Fermi level less than 1.85 eV above the valence-band top its energy is below zero, so it would form until it had pushed the Fermi level back.", "By this method, the last electron at a charge of −2 is bound hardly more deeply, if at all, than one that traps itself in the perfect crystal, which gains 0.65 eV with its self-interaction avoided. So it may belong or pass to the host, and that charge may not be stable. The charge 0 is stable by only 0.03 eV, which is within this method's error, so it may not be stable at all. Only the nearest neighbours are listed, so longer bonds may be left out. In such a compound of Pb, HSE06's gap may be too wide as well as too narrow, and the levels' depths err with it. The edges' error also passes into the formation energies of charged states, and of those with a shallow or localised carrier.", "The remaining notes are on the crystal's structure and ground state.", "The crystal lies 18 meV per atom above another structure of this formula, one built by analogy with a form of CsPbPO₄, in space group Pnma."], "on_the_method": {"known_error": "Twenty donors' levels were 0.15 eV from measured ones on average, but the seven deeper than 0.1 eV were 0.4 off and the worst 1.4; formation energies were 0.5 eV off for Schottky and Frenkel pairs, nearly all in halides, and a like calculation of neutral oxygen vacancies was 0.8 eV off."}}, "run_times": {"this_property": ["Our DFT code, r²SCAN single point (14 atoms, 36 k-points): 9 s on 4 vCPUs (Intel Xeon).", "Our DFT code, HSE06 single point with band energies (14 atoms, 3×3×3 k-mesh, bands at 4 k-points): 77 s on 16 vCPUs (Intel Xeon).", "Our DFT code, r²SCAN single point with band energies (14 atoms, 80 k-points, bands at 4 k-points): 16 s on 4 vCPUs (Intel Xeon).", "Our DFT code, r²SCAN DFPT Γ-point phonons, permittivity and Born charges with their ground state (14 atoms, 36 k-points, further k-points of its own for the field's response): 56 s on 16 vCPUs (Intel Xeon).", "pydefect, finite-size charge corrections, 23 runs: 2 to 3 s each on 4 vCPUs, summing to 48 s.", "Its runs, timed or not, include those on the perfect crystal, and any on an element, but not those behind its hull of competing phases."]}}